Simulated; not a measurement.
{"formula": "Ca5Sb2", "space_group": "C2/c", "property": "band gap", "method": {"name": "HSE06, without phonons or spin–orbit coupling", "program": "dft", "known_error": "In our tests HSE06 closed several narrow gaps, of up to 0.3 eV, and an optical one of 0.75 eV. A zero can also be false where the real crystal has a lower symmetry."}, "caution": "The crystal's structure or ground state is in some doubt; see the notes after the results.", "values": {"band_gap_eV": 0.0}, "structure": {"cell": {"a": 16.762, "b": 6.779, "c": 8.345, "beta": 96.94}, "sites": [["Ca", "4e", 0, 0.113, 0.25], ["Ca", "8f", 0.0923, 0.3731, 0.9249], ["Ca", "8f", 0.2231, 0.0753, 0.3208], ["Sb", "8f", 0.1043, 0.1917, 0.5805]], "relaxed_in": "r²SCAN+rVV10", "starting_structure": "a guess, made by putting other elements into a known structure and scaling its cell"}, "ground_state": {"method": "r²SCAN+rVV10", "program": "dft", "energy_above_hull_meV_per_atom": 85, "band_gap_eV": 0.0, "band_gap_with_spin_orbit_eV": 0.0, "magnetic_order": "ferromagnetic", "kind_of_order_is_decided_in_this_method": false}, "notes_on_the_results": {"notes": ["Neither spin has a gap at the Fermi level in HSE06.", "Most of the net moment is lost in this run of HSE06.", "The remaining notes are on the crystal's structure and ground state.", "The magnetic order is undecided, since a rougher run with opposed spins, which are slight within the atomic spheres, ended near or below parallel spins and wasn't followed up. DFT often gives a metal weak moments that the real one lacks, so this one's may not be real."]}, "run_times": {"this_property": ["HSE06 single point with band energies (14 atoms, 36 k-points, bands at 13 k-points, spin-polarised): 12 min on 32 vCPUs (AMD EPYC)."]}}